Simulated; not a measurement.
{"formula": "Pd3GaBi2", "space_group": "Cmc2_1", "property": "Bader charges", "method": {"name": "r²SCAN, with Bader's analysis of the density", "program": "our DFT code", "known_error": "In our tests on over 100 crystals, our DFT code's and VASP's mean charges of an element differed by 0.01 e in the median, and by about 0.3 e at most, in perchlorates, where our DFT code's match a calculation with all the electrons."}, "notes": ["Sites are numbered by element in the order of the structure's list, and are given only where an element's atoms differ by 0.05 e or more.", "A Bader charge is not an oxidation state: in a salt it's usually smaller, and in an alloy it also counts how the atoms share the space.", "Our own script averages the atoms' charges, and gives any maximum of the density on a bond between two like atoms of a non-metal or metalloid to those atoms.", "Electrons between the atoms, as in an electride, count as an atom's unless the density has a maximum there.", "The values leave out spin–orbit coupling."], "structure": {"cell": {"a": 11.879, "b": 6.967, "c": 5.851}, "sites": [["Pd", "4a", 0, 0.0535, 0], ["Pd", "8b", 0.1233, 0.4565, 0.0241], ["Ga", "4a", 0, 0.2953, 0.3203], ["Bi", "8b", 0.1704, 0.173, 0.7038]], "relaxed_in": "r²SCAN", "starting_structure": "a calculated one from the Alexandria database"}, "values": {"mean_charges_e": {"Pd": -0.44, "Ga": 0.52, "Bi": 0.4}, "charges_of_unlike_sites_e": {"Pd1": -0.48, "Pd2": -0.42}, "mean_basin_volumes_Å3": {"Pd": 19.1, "Ga": 14.0, "Bi": 24.9}}, "ground_state": {"method": "r²SCAN", "program": "our DFT code", "energy_above_hull_meV_per_atom": 49, "magnetic_order": "none"}, "run_times": {"this_property": ["Our DFT code, r²SCAN single point with Bader charges (12 atoms, 360 k-points): 2.0 min on 4 vCPUs (Intel Xeon)."]}}